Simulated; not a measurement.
{"formula": "Mg2AlSn", "space_group": "P2_1/m", "property": "Mössbauer parameters", "of": {"nucleus": "119Sn"}, "method": {"name": "r²SCAN", "program": "dft", "known_error": "In our tests its isomer shifts missed 27 measured ones by 0.12 mm/s on average, and its splittings were typically a quarter off, and too large for tin(II)."}, "notes": ["The parameters are for atoms at rest. Velocities are for the γ ray of 23.87 keV. The splitting has the sign of eQVzz, for the excited level's tabulated quadrupole moment Q of −132 mb (Stone, IAEA, INDC(NDS)-0833, 2021).", "The isomer shift is against CaSnO₃ or SnO₂, from the density at the nucleus by a straight line that is fitted to the measured shifts of 27 sites. How well it ranks similar crystals hasn't been tested.", "Spin–orbit coupling is left out, which can move the gradients at and beside Sn. In our tests it moved some heavy elements' by next to nothing, and Bi's in Bi₂Se₃ by over half.", "Where the asymmetry is near 1, the signs and Vzz's axis say little."], "values": {"sites": {"Sn": {"isomer_shift_mm_per_s": 2.01, "quadrupole_splitting_mm_per_s": -0.49, "Vzz_1e21_V_per_m2": 5.28, "asymmetry": 0.85, "Vzz_axis": "at 90° to its shortest bond (to Al)"}}}, "structure": {"cell": {"a": 5.481, "b": 4.291, "c": 8.104, "beta": 102.53}, "sites": [["Mg", "2e", 0.1997, 0.25, 0.4343], ["Mg", "2e", 0.6749, 0.25, 0.9306], ["Al", "2e", 0.626, 0.25, 0.2972], ["Sn", "2e", 0.117, 0.25, 0.7946]], "relaxed_in": "r²SCAN", "starting_structure": "a guess, made by putting other elements into a known structure and scaling its cell"}, "ground_state": {"method": "r²SCAN", "program": "dft", "energy_above_hull_meV_per_atom": 185, "magnetic_order": "none"}, "notes_on_the_results": {"notes": ["By Löwdin's projections, Sn's valence shell holds 1.55 s and 3.61 p electrons, of which the p orbital along the axis of Vzz holds 1.29 electrons, and the two across it 1.16 each on average. These counts move charge from anions to cations, so they compare only between sites with like neighbours, and to about 0.03 electron. In our tests an imbalance of under 0.2 electron followed the gradient poorly. In a few test crystals an s electron was worth about +3.6 mm/s of shift, and a p electron −0.4."]}, "run_times": {"this_property": ["r²SCAN single point with electric field gradients, 2 runs (8 atoms): 14 s (2,112 k-points) and 14 s (1,056 k-points) on 16 vCPUs (AMD EPYC).", "r²SCAN single point (8 atoms, 480 k-points): 8 s on 16 vCPUs (AMD EPYC).", "Together these used 9.6 vCPU-minutes."]}}